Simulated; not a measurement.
{"formula": "Ag3IBr6", "space_group": "P2_1", "property": "relaxed structure and formation energy", "method": {"name": "r²SCAN+rVV10", "program": "dft"}, "notes": ["The values with spin–orbit coupling rest on a further run, with no atom moved. All the others leave it out.", "The hull is built from a list of measured and predicted phases of these elements, in the same method. Most of those were relaxed by a learned potential and then loosely by DFT, which in a few left the potential's cell as it was.", "In our tests the cohesive energies of 22 transition metals missed by 0.4 eV per atom on average, and a compound carries its elements' errors in proportion.", "A label such as Ag1 counts that element's sites, in the structure's order.", "The formation energy is relative to fcc Ag, solid I₂ and solid Br₂."], "caution": "Some of these results are doubtful; see the notes after them.", "values": {"formation_energy_eV_per_atom": -0.234, "energy_above_hull_meV_per_atom": 60, "cohesive_energy_eV_per_atom": 2.22, "band_gap_eV": 0.9, "gap_is_direct": false, "least_direct_gap_eV": 0.94, "density_g_per_cm3": 5.04, "volume_Å3_per_atom": 30.62, "magnetic_order": "none", "formation_energy_with_spin_orbit_eV_per_atom": -0.234, "band_gap_with_spin_orbit_eV": 0.87, "least_direct_gap_with_spin_orbit_eV": 0.91, "dimensions_of_bonding": 3, "is_polar": true, "nearest_neighbours_Å": {"Ag–Br": 2.53, "I–Br": 2.68}, "neighbours": {"Ag1": "6 Br at 2.64 to 3.50 Å and 1 Ag at 3.25 Å [distorted AgBr₆ trigonal prism; 1 more Br at 4.10 Å]", "Ag2": "5 Br at 2.56 to 3.08 Å and 1 Ag at 3.25 Å", "Ag3": "4 Br at 2.53 to 2.75 Å [AgBr₄ square, angles 86 to 94°]", "I": "4 Br (3 at 2.68 to 2.78 and 1 at 3.18 Å)", "Br1": "3 Ag (1 at 2.56, 1 at 2.64 and 1 at 2.72 Å)", "Br2": "2 Ag at 2.63 and 3.50 Å and 1 I at 2.68 Å", "Br3": "2 Ag at 2.75 and 2.86 Å and 1 I at 2.78 Å", "Br4": "3 Ag (1 at 2.56, 1 at 2.75 and 1 at 3.08 Å, the nearest two 107° apart) and 1 I at 3.18 Å", "Br5": "1 I at 2.71 Å and 3 Ag (1 at 2.85, 1 at 3.01 and 1 at 3.29 Å)", "Br6": "2 Ag at 2.53 and 2.56 Å (97° apart)"}, "lowest_mixture_of_other_formulas": [{"formula": "Ag3Br4", "space_group": "C2/m", "share_of_atoms": 0.7, "formation_energy_eV_per_atom": -0.397, "structure_is_by_analogy": true}, {"formula": "IBr3", "space_group": "P-1", "share_of_atoms": 0.2, "formation_energy_eV_per_atom": -0.043, "structure_is_by_analogy": true}, {"formula": "IBr", "space_group": "Cmcm", "share_of_atoms": 0.1, "formation_energy_eV_per_atom": -0.07, "structure_is_from": "the Materials Project"}], "energy_above_that_mixture_meV_per_atom": 60}, "structure": {"cell": {"a": 8.649, "b": 6.792, "c": 11.164, "beta": 110.97}, "sites": [["Ag", "2a", -0.0503, -0.1429, 0.4317], ["Ag", "2a", 0.2767, 0, 0.7358], ["Ag", "2a", 0.3809, 0.5453, 0.9344], ["I", "2a", 0.2753, 0.0503, 0.2387], ["Br", "2a", -0.0395, 0.0306, 0.6538], ["Br", "2a", 0.0563, 0.5427, 0.862], ["Br", "2a", 0.2801, 0.0518, 0.9909], ["Br", "2a", 0.3355, 0.5625, 0.6954], ["Br", "2a", 0.283, 0.0451, 0.4834], ["Br", "2a", 0.4099, 0.5532, 0.1683]], "relaxed_in": "r²SCAN+rVV10", "before_relaxation": {"source": "a calculated one from the Alexandria database", "space_group": "P2_1", "cell": {"a": 8.93, "b": 8.006, "c": 11.263, "beta": 111.51}, "sites": [["Ag", "2a", 0.0024, 0, 0.3992], ["Ag", "2a", 0.3264, 0.1353, 0.7202], ["Ag", "2a", 0.3551, 0.5743, 0.9418], ["I", "2a", 0.3092, 0.0803, 0.2209], ["Br", "2a", 0.0186, 0.1564, 0.6171], ["Br", "2a", 0.0262, 0.5857, 0.8544], ["Br", "2a", 0.3018, 0.0998, 0.9725], ["Br", "2a", 0.3345, 0.5518, 0.7071], ["Br", "2a", 0.3415, 0.054, 0.4724], ["Br", "2a", 0.3716, 0.5857, 0.1733]]}}, "notes_on_the_results": {"notes": ["DFT reaches this structure both by itself and after a learned potential has taken the relaxation's first steps. No distortion of lower symmetry was looked for, except any that an order of spins or orbitals brings, so the crystal may be unstable against one.", "The crystal's relaxation moved far from the starting structure.", "Through its 6 Br, Ag1 shares edges with 5 Ag and 1 I, and corners with 1 Ag (Ag–Br–Ag 114°) and 2 I. Through its 5 Br, Ag2 shares edges with 3 Ag, and corners with 2 Ag (Ag–Br–Ag 82 to 114°) and 3 I. Through its 4 Br, Ag3 shares edges with 2 Ag and 1 I, and corners with 1 Ag (Ag–Br–Ag 82°) and 1 I. Through its 4 Br, I shares edges with 2 Ag, and corners with 6 Ag.", "No lower state came from starting with parallel or opposed spins.", "The band gap is indirect, from a point near k = (0.42, 0.47, 0) to the zone-boundary point k = (0.5, 0, 0). The least direct gap lies at a point near k = (0.5, 0.3, 0). Here k is in the reciprocal axes of the conventional cell.", "At its size, the gap in r²SCAN+rVV10 is typically 20 to 40% too narrow, by our tests, and can be under half the real one."], "on_the_method": {"known_error": "On compounds with a large volume per atom in our tests, it missed measured formation enthalpies by 0.06 eV per atom and volumes by 1.7% on average. Its competing phases and elements may have used any of our builds. Put on one zero, their energies agreed within 0.13 meV per atom in nine of ten, but about one magnetic run in fifty ended in another state."}}, "run_times": {"relaxation_and_ground_state": ["The learned potential PET-MAD, first guess at the structure, which DFT may not use (20 atoms): 11 s on 4 vCPUs (AMD EPYC).", "r²SCAN+rVV10 single point, 7 runs (20 atoms): from 18 s to 40 s (both of those: 96 k-points) on 16 vCPUs, summing to 3.2 min.", "r²SCAN+rVV10 single point, 2 runs (20 atoms, 24 k-points): 30 s and 33 s (light settings) on 4 vCPUs (Intel Xeon).", "r²SCAN+rVV10 relaxation, 4 runs (20 atoms): from 13 s (18 k-points, 2 steps) to 1.8 min (36 k-points, 16 steps) on 16 vCPUs (Intel Xeon), summing to 4.7 min.", "r²SCAN+rVV10 single point with band energies, 3 runs (20 atoms, 36 k-points): from 21 s (bands at 15 k-points) to 48 s (bands at 100 k-points) on 16 vCPUs (Intel Xeon), summing to 97 s.", "r²SCAN+rVV10+SOC single point with band energies (20 atoms, 24 k-points, bands at 15 k-points): 80 s on 16 vCPUs (Intel Xeon).", "Together these used 3.0 vCPU-hours."]}}